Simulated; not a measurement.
{"material": "amorphous Ge₁₇As₇Se₇₆", "family": "infrared chalcogenide glasses", "design": {"base": "Se", "second": "As", "second_percent": 7, "third": "Ge", "third_percent": 17, "fourth": null, "fourth_percent": 0}, "nominal_atomic_percent": {"As": 7.0, "Ge": 17.0, "Se": 76.0}, "method": "A learned potential (a NEP) cooled 6 melts of about 100 atoms (starting temperature 1200 K) at 0.7 K/ps, under 0.3 GPa, and another, PET-MAD, annealed them. r²SCAN+rVV10 then relaxed each glass's atoms and volume at 0 K. The melts were cooled under a load, which was chosen to bring six trial glasses near their measured densities. So fast a quench leaves more disorder than a real glass has, and the composition may really crystallise or unmix. VASP then calculated the cells in r²SCAN+rVV10 at one k-point, without spin. A cell counts as relaxed if no force is over 0.15 eV/Å. A learned potential proposes how the ions follow a strain or a field, and directions in which it slides are pinned. That can leave one cell's modulus a fifth too high. The moduli are Voigt's averages, an upper bound. Neighbours are counted within 0.4 Å of the sum of their covalent radii but not across four-membered rings, and their means are over the atoms. The mean bond length averages each kind of bond's median. The formation energy is from the elements' crystals and molecules, whose runs had their own cutoff and k-meshes, with no correction. The electrons' responses are plain r²SCAN's. The spectrum is of independent electrons on a finer mesh, with the empty bands raised by HSE06's shift. Tauc's line is fitted where α is 100,000 to 400,000 per cm. The index is at 1550 nm, from that spectrum alone. The index leaves out the defects' absorption, below the Tauc gap or under 0.25 eV in r²SCAN. A nearly gapless cell's index can be a fifth from the others'.", "check_against_measurements": {"summary": "Against measurements on chalcogenide films and glasses, this method's mean error, and its root-mean-square error in a change, were: density 3% low and 4% (32 cases, and 1 with no value); Young's modulus 14% low and 20% (32 cases); index 7% high and 11% (18 cases); dielectric constant κ 4% high and 24% (8 cases, and 2 with no value); Tauc gap 22% low and 29% (27 cases). Over amorphous materials of all sorts, they were 1% high and 2% for 50 bond lengths, and 1% high and 13% for 53 coordination numbers. Between like materials the Tauc gap did no better than predicting no change. There were too few cases to judge dielectric constant κ. No formation energy or thermal conductivity was compared.", "properties": {"density": {"bar": "met", "least_change_taken_as_resolved": "10%"}, "Young's modulus": {"bar": "missed, with an error in a change of 20%, against a bar of 13% and 44% for predicting no change", "least_change_taken_as_resolved": "22%"}, "refractive index": {"bar": "missed, with an error in a change of 11%, against a bar of 3.5% and 22% for predicting no change", "least_change_taken_as_resolved": "13%"}, "mean bond length": {"bar": "missed, with an error in a change of 2.7% among films, against a bar of 2% and 22% for predicting no change", "least_change_taken_as_resolved": "4%"}, "mean coordination number": {"bar": "missed, with an error in a change of 13% (15% among films), against a bar of 10% and 69% for predicting no change", "least_change_taken_as_resolved": "17%"}}, "failed": {"Tauc gap, between like materials": "an error in a change of 29%, against a bar of 9% and 24% for predicting no change"}}, "remarks": ["Tauc's line is fitted to the cells' mean r²SCAN spectrum of independent electrons, raised by that much, where α is 100,000 to 400,000 cm⁻¹."], "density_g_per_cm3": {"mean": 4.191, "standard_error": 0.019, "cells": 6}, "youngs_modulus_gpa": {"mean": 11.645, "standard_error": 0.541, "cells": 6}, "refractive_index": {"mean": 2.496, "standard_error": 0.013, "cells": 4}, "static_dielectric_constant": {"mean": 7.958, "standard_error": 0.194, "cells": 4}, "tauc_gap_ev": {"mean": 1.769, "standard_error": 0.036, "cells": 4}, "mean_coordination": {"mean": 2.414, "standard_error": 0.004, "cells": 6}, "mean_bond_length_angstrom": {"mean": 2.382, "standard_error": 0.001, "cells": 6}, "formation_energy_ev_per_atom": {"mean": -0.095, "standard_error": 0.002, "cells": 6}, "reuss_lower_bound_on_youngs_modulus_gpa": 8.642, "neighbours": {"As": {"Se": {"number": 3.048, "median_distance_angstrom": 2.426}}, "Ge": {"Se": {"number": 4.0, "median_distance_angstrom": 2.381}}, "Se": {"As": {"number": 0.281, "median_distance_angstrom": 2.426}, "Ge": {"number": 0.897, "median_distance_angstrom": 2.381}, "Se": {"number": 0.822, "median_distance_angstrom": 2.356}}}, "spectrum": {"note": "Near and below the gap it includes the defect states that so fast a quench leaves.", "photon_energy_ev": [0.8, 1.3, 1.8, 2.3, 2.8, 3.3, 3.8, 4.3, 4.8], "epsilon_2": [0.0, 0.07, 0.226, 1.276, 3.674, 5.542, 6.638, 6.499, 6.326]}, "notes_on_the_results": {"remarks": ["HSE06's highest filled and lowest empty levels at Γ, which may be a defect's, lie 2.15, 1.73, 2.10, 1.13 eV apart in the cells. It puts the six levels on each side of the gap 0.62 eV further apart, on average, than r²SCAN does.", "The cells' own indices are 2.481, 2.528, 2.468, 2.506, and those cells' mean density is 4.174 g/cm³."]}, "run_times": ["melt and quench on a learned NEP in LAMMPS, and an anneal on PET-MAD-S 1.6, 6 runs (97 to 102 atoms): 922 to 1,156 s each on 4 vCPUs (AMD EPYC).", "r²SCAN+rVV10 relaxation in VASP, 6 runs (97 to 102 atoms): 241 to 1,793 s each on 16 vCPUs (AMD EPYC, Intel Xeon).", "r²SCAN response to a field in VASP, 4 runs (97 to 102 atoms): 1,547 to 3,221 s each on 16 vCPUs (AMD EPYC).", "r²SCAN+rVV10 force constants in VASP, 4 runs (97 to 102 atoms): 674 to 777 s each on 16 vCPUs (AMD EPYC).", "r²SCAN+rVV10 elastic constants in VASP, 6 runs (97 to 102 atoms): 1,006 to 2,025 s each on 16 vCPUs (AMD EPYC).", "HSE06 levels in VASP, 4 runs (97 to 102 atoms): 200 to 320 s each on 16 vCPUs (AMD EPYC).", "r²SCAN optical spectrum in VASP, 4 runs (97 to 102 atoms): 684 to 1,839 s each on 16 vCPUs (AMD EPYC)."]}